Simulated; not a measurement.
{"series": "Light impurities in Pd₂Si, between the sites", "what_changes": "the guest", "about": "These values are gathered from the members' own records, and the series may have further members that aren't given here. A pair of members is compared in the methods that have both. The methods disagree on it if two put it in opposite orders, each by more than any stated margin, and it's otherwise too close to tell if one is within that margin. Signs are counted likewise. A percentage is null where the mean size is within the margin. Agreement between methods doesn't show that they're right.", "quantities": [{"quantity": "the static solution energy from the guest's element, in eV", "methods_and_checks": ["Calculated in VASP, in an ideal crystal, at r²SCAN's structures, which began from learned potentials' searches. The other methods are single points. We found no sound measurement for this sort of guest and host, so these values are unchecked."], "members": [{"member": "H", "note": "The guest's element is taken as H₂ gas.", "r²SCAN": 0.71, "r²SCAN+rVV10": 0.69, "PBEsol": 0.5, "RPBE": 0.79}, {"member": "He", "note": "The guest's element is taken as He gas.", "r²SCAN": 2.26, "r²SCAN+rVV10": 2.37, "PBEsol": 2.58, "RPBE": 2.26}, {"member": "B", "note": "The guest's element is taken as α-rhombohedral B.", "r²SCAN": 1.0, "r²SCAN+rVV10": 1.0, "PBEsol": 0.99, "RPBE": 0.97}, {"member": "C", "note": "The guest's element is taken as diamond, which is not its standard state.", "r²SCAN": 2.5, "r²SCAN+rVV10": 2.52, "PBEsol": 2.6, "RPBE": 2.4}, {"member": "N", "note": "The guest's element is taken as N₂ gas.", "r²SCAN": 1.95, "r²SCAN+rVV10": 1.87, "PBEsol": 1.97, "RPBE": 2.23}, {"member": "O", "note": "The guest's element is taken as O₂ gas.", "r²SCAN": -0.58, "r²SCAN+rVV10": -0.56, "PBEsol": -0.13, "RPBE": -0.13}, {"member": "F", "note": "The guest's element is taken as F₂ gas.", "r²SCAN": -1.31, "r²SCAN+rVV10": -1.28, "PBEsol": -0.68, "RPBE": -0.87}, {"member": "P", "note": "The guest's element is taken as P₂ gas, which is not its standard state.", "r²SCAN+rVV10": -0.56, "PBEsol": -0.64, "RPBE": -0.13}, {"member": "S", "note": "The guest's element is taken as S₂ gas, which is not its standard state.", "r²SCAN+rVV10": 0.6, "PBEsol": 0.66, "RPBE": 0.93}, {"member": "Cl", "note": "The guest's element is taken as Cl₂ gas.", "r²SCAN": 2.14, "r²SCAN+rVV10": 2.09, "PBEsol": 2.52, "RPBE": 2.4}, {"member": "Ar", "note": "The guest's element is taken as Ar gas. Its own record lists a doubt.", "r²SCAN": 5.63, "r²SCAN+rVV10": 5.66, "PBEsol": 6.09, "RPBE": 5.74}, {"member": "Br", "note": "The guest's element is taken as Br₂ gas, which is not its standard state. Its own record lists a doubt.", "r²SCAN": 2.77, "r²SCAN+rVV10": 2.7, "PBEsol": 2.95, "RPBE": 2.9}, {"member": "I", "note": "The guest's element is taken as I₂ gas, which is not its standard state. Its own record lists a doubt.", "r²SCAN+rVV10": 3.46, "PBEsol": 3.48, "RPBE": 3.54}]}, {"quantity": "the static migration barrier in the easiest direction, in eV", "methods_and_checks": [{"for": ["H"], "about": "Calculated in VASP, in an ideal crystal, at r²SCAN's structures, which began from learned potentials' searches. The other methods are single points. A check against measurements of hydrogen in compounds had too few cases for a verdict."}, {"for": ["He", "F", "P", "S", "Cl", "Ar", "Br", "I"], "about": "Calculated in VASP, in an ideal crystal, at r²SCAN's structures, which began from learned potentials' searches. The other methods are single points. We found no sound measurement for this sort of guest and host, so these values are unchecked."}, {"for": ["B", "C", "N", "O"], "about": "Calculated in VASP, in an ideal crystal, at r²SCAN's structures, which began from learned potentials' searches. The other methods are single points. A check against measurements of B, C, N or O in compounds had too few cases for a verdict."}], "members": [{"member": "H", "r²SCAN": 0.24, "r²SCAN+rVV10": 0.22, "PBEsol": 0.2, "RPBE": 0.23}, {"member": "He", "r²SCAN": 1.74, "r²SCAN+rVV10": 1.7, "PBEsol": 1.52, "RPBE": 1.72}, {"member": "B", "r²SCAN": 1.25, "r²SCAN+rVV10": 1.34, "PBEsol": 1.31, "RPBE": 1.1}, {"member": "C", "note": "Its own record lists a doubt.", "r²SCAN": 1.33, "r²SCAN+rVV10": 1.39, "PBEsol": 1.32, "RPBE": 1.18}, {"member": "N", "note": "Its own record lists a doubt.", "r²SCAN": 1.08, "r²SCAN+rVV10": 1.13, "PBEsol": 1.11, "RPBE": 1.05}, {"member": "O", "note": "Its own record lists a doubt.", "r²SCAN": 1.04, "r²SCAN+rVV10": 1.04, "PBEsol": 1.0, "RPBE": 0.95}, {"member": "F", "r²SCAN": 1.36, "r²SCAN+rVV10": 1.38, "PBEsol": 1.29, "RPBE": 1.33}, {"member": "P", "note": "Its own record lists a doubt.", "r²SCAN": 2.53, "r²SCAN+rVV10": 2.68, "PBEsol": 2.81, "RPBE": 2.3}, {"member": "S", "note": "Its own record lists a doubt.", "r²SCAN": 2.73, "r²SCAN+rVV10": 2.85, "PBEsol": 2.82, "RPBE": 2.49}, {"member": "Cl", "note": "Its own record lists a doubt.", "r²SCAN": 2.11, "r²SCAN+rVV10": 2.25, "PBEsol": 2.25, "RPBE": 1.87}, {"member": "Ar", "note": "With vacancies in equilibrium, r²SCAN has at most about 10^-4 of the guests as interstitials at 400 °C. Its own record lists a doubt.", "r²SCAN": 2.3, "r²SCAN+rVV10": 2.43, "PBEsol": 2.5, "RPBE": 2.08}, {"member": "Br", "note": "With vacancies in equilibrium, r²SCAN has at most about 10^-2 of the guests as interstitials at 400 °C. Its own record lists a doubt.", "r²SCAN": 2.42, "r²SCAN+rVV10": 2.54, "PBEsol": 2.53, "RPBE": 2.18}, {"member": "I", "note": "With vacancies in equilibrium, r²SCAN has at most about 10^-5 of the guests as interstitials at 400 °C. Its own record lists a doubt.", "r²SCAN+rVV10": 2.89, "PBEsol": 2.92, "RPBE": 2.48}]}, {"quantity": "log₁₀ of a lone interstitial's diffusivity in m²/s, in the fastest direction at 400 °C, by transition-state theory with the guest's own vibrations", "methods_and_checks": [{"for": ["H"], "about": "Calculated in VASP, in an ideal crystal, at r²SCAN's structures, which began from learned potentials' searches. The other methods are single points. A check against measurements of hydrogen in compounds had too few cases for a verdict."}, {"for": ["He", "F", "P", "S", "Cl", "Ar", "Br", "I"], "about": "Calculated in VASP, in an ideal crystal, at r²SCAN's structures, which began from learned potentials' searches. The other methods are single points. We found no sound measurement for this sort of guest and host, so these values are unchecked."}, {"for": ["B", "C", "N", "O"], "about": "Calculated in VASP, in an ideal crystal, at r²SCAN's structures, which began from learned potentials' searches. The other methods are single points. A check against measurements of B, C, N or O in compounds had too few cases for a verdict."}], "members": [{"member": "H", "r²SCAN": -8.3, "r²SCAN+rVV10": -8.2, "PBEsol": -8.1, "RPBE": -8.2}, {"member": "He", "r²SCAN": -19.3, "r²SCAN+rVV10": -19.0, "PBEsol": -17.7, "RPBE": -19.2}, {"member": "B", "r²SCAN": -15.5, "r²SCAN+rVV10": -16.2, "PBEsol": -16.3, "RPBE": -14.4}, {"member": "C", "note": "Its own record lists a doubt.", "r²SCAN": -16.3, "r²SCAN+rVV10": -16.8, "PBEsol": -16.2, "RPBE": -15.2}, {"member": "N", "note": "Its own record lists a doubt.", "r²SCAN": -14.9, "r²SCAN+rVV10": -15.3, "PBEsol": -15.1, "RPBE": -14.7}, {"member": "O", "note": "Its own record lists a doubt.", "r²SCAN": -14.7, "r²SCAN+rVV10": -14.7, "PBEsol": -13.9, "RPBE": -14.0}, {"member": "F", "r²SCAN": -16.5, "r²SCAN+rVV10": -16.7, "PBEsol": -16.0, "RPBE": -16.3}, {"member": "P", "note": "Its own record lists a doubt.", "r²SCAN": -25.4, "r²SCAN+rVV10": -26.5, "PBEsol": -27.5, "RPBE": -23.7}, {"member": "S", "note": "Its own record lists a doubt.", "r²SCAN": -27.0, "r²SCAN+rVV10": -27.8, "PBEsol": -27.6, "RPBE": -25.1}, {"member": "Cl", "note": "Its own record lists a doubt.", "r²SCAN": -22.4, "r²SCAN+rVV10": -23.2, "PBEsol": -22.8, "RPBE": -20.6}, {"member": "Ar", "note": "With vacancies in equilibrium, r²SCAN has at most about 10^-4 of the guests as interstitials at 400 °C. Its own record lists a doubt.", "r²SCAN": -23.5, "r²SCAN+rVV10": -24.5, "PBEsol": -25.0, "RPBE": -21.9}, {"member": "Br", "note": "With vacancies in equilibrium, r²SCAN has at most about 10^-2 of the guests as interstitials at 400 °C. Its own record lists a doubt.", "r²SCAN": -23.9, "r²SCAN+rVV10": -24.8, "PBEsol": -24.6, "RPBE": -22.1}, {"member": "I", "note": "With vacancies in equilibrium, r²SCAN has at most about 10^-5 of the guests as interstitials at 400 °C. Its own record lists a doubt.", "r²SCAN+rVV10": -27.4, "PBEsol": -27.6, "RPBE": -24.3}]}]}